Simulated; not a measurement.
{"formula": "LiTiTe2", "space_group": "P-3m1", "property": "magnetic ground state among collinear orders", "method": {"name": "r²SCAN", "program": "dft", "known_error": "On metals with no moment on V to Ni or in an f shell in our tests, it told rightly whether a magnet has a net moment or is an antiferromagnet in 4 of 7, gave moments to 7 of 18 that have no magnetic order, and made weak magnets' moments several times too large. Its competing phases and elements may have used one too. Put on one zero, their energies agreed within 0.13 meV per atom in nine of ten, but about one magnetic run in fifty ended in another state."}, "notes": ["The moments are spins alone, and a site's is that within a sphere whose radius is about 0.4 of its atom's shortest bond.", "The values with spin–orbit coupling rest on a further run, with no atom moved and the spins started along c. All the others leave it out.", "The polarisation is averaged over about 0.1 eV.", "r²SCAN can give a metal moments that are too large, or that the real one lacks, and can choose the wrong order."], "caution": "Some of these results are doubtful; see the notes after them.", "values": {"magnetic_order": "ferromagnetic", "kind_of_order_is_decided_in_this_method": false, "net_moment_μB_per_formula_unit": 1.0, "magnetisation_T": 0.12, "site_moments_μB": {"Ti": 0.93, "Te": -0.06}, "spin_polarisation_at_fermi_level_percent": 100, "whole_band_gap_of_the_insulating_spin_eV": 0.64, "with_spin_orbit": {"sizes_of_spin_moments_μB": {"Ti": 0.94}, "net_spin_moment_μB_per_formula_unit": 1.01}, "without_it_on_the_same_k_points": {"sizes_of_spin_moments_μB": {"Ti": 0.93}, "net_spin_moment_μB_per_formula_unit": 1.0}, "list_of_orders": [{"order": "parallel spins", "energy_meV_per_magnetic_atom": 0}, {"order": "spins opposed in none of the Ti–Ti pairs at 4.00 Å, all at 6.89 Å and none at 6.93 Å", "energy_meV_per_magnetic_atom": 3.6}, {"order": "spins opposed in 1/3 of the Ti–Ti pairs at 4.00 Å, none at 6.89 Å and 2/3 at 6.93 Å", "energy_meV_per_magnetic_atom": 39}, {"order": "spins opposed in 2/3 of the Ti–Ti pairs at 4.00 Å, all at 6.89 Å and 2/3 at 6.93 Å", "energy_meV_per_magnetic_atom": 52}]}, "structure": {"cell": {"a": 4.002, "c": 6.896}, "sites": [["Li", "1a", 0, 0, 0], ["Ti", "1b", 0, 0, 0.5], ["Te", "2d", "1/3", "2/3", 0.2624]], "relaxed_in": "r²SCAN", "starting_structure": "a calculated one from the Materials Project"}, "ground_state": {"method": "r²SCAN", "program": "dft", "energy_above_hull_meV_per_atom": 0}, "notes_on_the_results": {"notes": ["By their coarse meshes of k-points, the list's energies can be several meV off.", "Learned potentials relaxed some other structures of this formula and put them higher, and DFT didn't calculate them, so one may still be lower.", "The magnetic order is undecided, since the lowest states are too close to rank with confidence. One of them has opposed spins and no net moment, and the values are for another.", "This is the lowest state found from eight collinear starts. The list's distances and energies, per Ti, are from rougher runs with fewer k-points, on the structure relaxed from parallel spins. With the full k-points, and relaxed only where that promised a gain, the best other state lies 1.9 meV per Ti higher. The list leaves out further states, from +53 up.", "The Ti ions lie on a symmetry axis and, by a rough count from the net moment, may have their d level partly filled, and no run started from a Jahn–Teller distortion that alternates from ion to ion. So r²SCAN could have missed a gap that needs such a distortion, or an order of the orbitals or charges.", "It is a half-metal, with its gap in the minority spin."]}}